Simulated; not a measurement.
{"formula": "C15H16AlN3O", "space_group": "P-1", "property": "effective masses", "method": {"name": "r²SCAN+rVV10 without spin–orbit coupling or phonons, as the bare bands' conductivity masses, averaged over each edge's carriers at 300 K", "program": "The DFT code and BoltzTraP2 26.3.1"}, "notes": ["A carrier's mass is the harmonic mean over directions.", "The distance to the next band is the least at one k-point, among the states within 0.1 eV of the edge.", "Coordinates of k are in the reciprocal axes of the conventional cell.", "The remaining notes are on the crystal's structure and ground state.", "In a crystal of molecules, the gap in r²SCAN+rVV10 was typically 35 to 45% narrower than by G₀W₀ in our tests."], "structure": {"cell": {"a": 7.181, "b": 9.351, "c": 11.298, "alpha": 109.48, "beta": 97.3, "gamma": 108.31}, "sites": [["N", "2i", 0.1626, 0.2886, 0.3935], ["N", "2i", 0.2131, 0.4311, 0.4948], ["N", "2i", 0.3002, 0.5644, 0.4743], ["H", "2i", -0.0024, 0.226, 0.7923], ["H", "2i", 0.1113, 0.5016, 0.9596], ["H", "2i", 0.178, 0.9917, 0.8275], ["H", "2i", 0.1728, 0.8275, 0.9727], ["H", "2i", 0.1499, 0.1074, 0.1288], ["H", "2i", 0.292, 0.9519, 0.6983], ["H", "2i", 0.3095, 0.7032, 0.6886], ["H", "2i", 0.2937, 0.149, 0.7765], ["H", "2i", 0.3341, 0.9302, 0.3938], ["H", "2i", 0.2864, 0.2604, -0.0027], ["H", "2i", 0.3194, -0.0124, 0.261], ["H", "2i", 0.387, 0.885, 0.9119], ["H", "2i", 0.3937, 0.801, 0.0307], ["H", "2i", 0.4444, 0.1379, 0.4175], ["H", "2i", 0.4403, 0.5617, 0.0891], ["H", "2i", 0.4571, 0.7265, 0.317], ["Al", "2i", 0.0566, 0.0529, 0.3897], ["C", "2i", 0.0667, 0.3301, 0.7688], ["C", "2i", 0.0945, 0.3014, 0.6437], ["C", "2i", 0.1291, 0.4866, 0.863], ["C", "2i", 0.179, 0.4419, 0.6174], ["C", "2i", 0.1998, 0.0184, 0.7418], ["C", "2i", 0.2202, 0.6252, 0.8381], ["C", "2i", 0.2136, 0.2403, 0.1693], ["C", "2i", 0.2231, 0.3332, 0.2979], ["C", "2i", 0.2402, 0.6001, 0.7134], ["C", "2i", 0.298, 0.7938, 0.9437], ["C", "2i", 0.2908, 0.3271, 0.0973], ["C", "2i", 0.3092, 0.507, 0.3498], ["C", "2i", 0.3117, 0.024, 0.3627], ["C", "2i", 0.3788, 0.5008, 0.1501], ["C", "2i", 0.39, 0.5936, 0.276], ["O", "2i", 0.0464, 0.1468, 0.5593]], "relaxed_in": "r²SCAN+rVV10", "starting_structure": "a measured one from the Crystallography Open Database"}, "values": {"electron_mass_mₑ": 4.2, "electron_masses_by_direction_mₑ": {"at 5° from c": 1.7, "at 12° from the normal to the bc plane": 11, "at 22° from [1−10]": 23}, "electron_density_of_states_mass_mₑ": 5.1, "effective_density_of_conduction_states_at_300_K_per_cm3": 2.9e+20, "conduction_bottom_at": "Γ", "distance_to_the_next_conduction_band_eV": 0.01, "hole_mass_mₑ": 6.0, "hole_masses_by_direction_mₑ": {"at 18° from the normal to the bc plane": 3.5, "at 8° from [1−1−1]": 5.5, "at 13° from [01−1]": 32}, "hole_density_of_states_mass_mₑ": 5.6, "effective_density_of_valence_states_at_300_K_per_cm3": 3.3e+20, "valence_top_at": "zone-boundary point k = (0, 0, 0.5)", "distance_to_the_next_valence_band_eV": 0.05}, "ground_state": {"method": "r²SCAN+rVV10", "program": "dft", "energy_above_hull_meV_per_atom": 255, "magnetic_order": "none"}, "notes_on_the_results": {"notes": ["The remaining notes are on the crystal's structure and ground state.", "Its volume ends 7% smaller than in the measured structure from which it began. The calculation leaves out thermal and zero-point expansion."], "on_the_method": {"known_error": "We have no test on crystals of molecules or on bands as narrow as its electrons' and holes', whose masses depend strongly on the functional, and whose real carriers often hop as small polarons."}}, "run_times": {"this_property": ["r²SCAN+rVV10 single point with band energies, 4 runs (72 atoms, 18 k-points): from 15 s (bands at 58 k-points) to 80 s (bands at 320 k-points) on 16 vCPUs, summing to 3.9 min.", "BoltzTraP2, band interpolation and Boltzmann transport (72 atoms, 5 bands, 321 irreducible k-points): 2 s on 4 vCPUs (Intel Xeon).", "Together these used 63 vCPU-minutes."]}}